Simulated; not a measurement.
{"formula": "InAl4Sb5", "space_group": "Imm2", "property": "point defect", "of": {"defect": "In vacancy"}, "method": {"name": "HSE06 supercell at one k-point, with the atoms held where r²SCAN+rVV10 left them after a search in PBEsol, and corrected for its size, with a higher spin's energy counted from its closed shell's by a second code", "program": "VASP 6.6.1, with our DFT code for the band gap and the permittivities, our DFT code for the energy of a higher spin against its closed shell, and pydefect 0.10.1 for the correction", "known_error": "This sort of defect wasn't checked systematically, but donors' levels deeper than 0.1 eV were 0.3 eV from measured ones on average, and anion vacancies' 0.5 eV. None of those checks against measurement had a state whose energy was counted from its closed shell's by a second code, as one is here."}, "notes": ["Charges from +1 to −3 were calculated, in a supercell of 50 atoms whose images lie 10.8 Å apart. There, at one mean-value k-point, away from Γ, VASP relaxed 26 defect structures with PBEsol, and then, with r²SCAN+rVV10, the best at each charge that the defect held. A relaxation stops, often at its first step in the second functional, once it is predicted to gain under 4 meV more in the first or 8 meV in the second, and that gain is counted. One that runs out of steps may have up to 50 meV left. The size correction (after Kumagai and Oba) uses a static permittivity of 12.3.", "At a charge of −1 or above, the vacancy's holes can bond the anions around it in many ways. So further starting structures brought those anions together, or moved one towards the empty site. The most promising new structures, if any, were also relaxed in r²SCAN+rVV10, and count where it finds them clearly lower. A still lower one isn't ruled out.", "The remaining notes are on the crystal's structure and ground state.", "The gap in r²SCAN+rVV10 is typically 20 to 30% too narrow, by our tests.", "With spin–orbit coupling a gap in r²SCAN+rVV10 is usually too narrow, so it needn't be nearer the real one than the gap without."], "caution": "Some of these results are doubtful; see the notes after them.", "values": {"host_band_gap_eV": 1.6, "stable_charges": null, "transition_levels": [{"charges": "+1/-1", "above_valence_band_eV": null, "below_conduction_band_eV": null}, {"charges": "-1/-2", "above_valence_band_eV": 0.57, "below_conduction_band_eV": 1.03}, {"charges": "-2/-3", "above_valence_band_eV": 0.97, "below_conduction_band_eV": 0.63}]}, "structure": {"cell": {"a": 4.401, "b": 22.021, "c": 6.23}, "sites": [["In", "2a", 0, 0, 0], ["Al", "4d", 0, 0.2021, 0.0005], ["Al", "4d", 0, 0.3975, 0.9989], ["Sb", "2b", 0, 0.5, 0.2244], ["Sb", "4d", 0, 0.1053, 0.2564], ["Sb", "4d", 0, 0.3, 0.2548]], "relaxed_in": "r²SCAN+rVV10", "starting_structure": "a calculated one, made by putting other elements into a structure from the Materials Project or the Crystallography Open Database and relaxing it with the learned potential PET-OMat"}, "ground_state": {"method": "r²SCAN+rVV10", "program": "our DFT code", "energy_above_hull_meV_per_atom": 3, "magnetic_order": "none"}, "notes_on_the_results": {"notes": ["VASP then ran HSE06 on five of the defect's structures and on the perfect cell, with the atoms held. Those are the states that were stable in r²SCAN or might become so, and the hybrid hasn't tested any other charge. The valence-band top is the perfect cell's highest level, moved by r²SCAN's step from its k-point to the true top, and the gap of 1.6 eV is HSE06's by our DFT code. These values leave out spin–orbit coupling, which narrows the ground state's gap by 0.18 eV.", "A hybrid can put a charge's structures and spins in another order than r²SCAN+rVV10 does, and tends to favour bonds between anions. So any other one that r²SCAN+rVV10 had relaxed was to be repeated too, if by r²SCAN+rVV10's differences of energy it would come within 0.2 eV of being stable in HSE06, or within 0.8 eV where it has more such bonds than r²SCAN+rVV10's choice. That added three runs, at a charge of 0 and −1, but none of them changes the stable states.", "The level (−1/−2) lies 0.57 eV above the valence-band top and 1.03 eV below the conduction-band bottom. (−2/−3) lies 0.97 eV above the valence-band top and 0.63 eV below the conduction-band bottom.", "At a charge of −3, its 4 nearest Sb (at first 2.80 Å away) move about 0.4 Å inwards. At a charge of −2, with one unpaired electron and 56% of the atoms' spin on two Sb, its 4 nearest Sb (at first 2.80 Å away) move about 0.35 Å inwards. At a charge of −1, with two unpaired electrons and 50% of the atoms' spin on three Sb, its 4 nearest Sb (at first 2.80 Å away) move by 0.2 to 0.5 Å inwards. At a charge of +1, one Sb atom nearby moves 2.4 Å, into the empty site, and then has 3 Sb at 2.88 to 2.92 Å.", "Where a closed shell's last filled and first empty orbitals lay close in energy and were at least partly localised, our DFT code relaxed it in r²SCAN+rVV10 both without spin and as a triplet. For the charge of −1, where they lay 0.14 eV apart, the triplet lies 0.10 eV higher than the closed shell once the spread carriers have moved with the band edges (0.08 eV lower before). So the spin at −1 is unsure in r²SCAN+rVV10. Our DFT code then ran HSE06 on both spins, each held at its own structure in r²SCAN+rVV10. The higher spin's energy is VASP's for the closed shell plus our DFT code's difference, and its atoms' spins are our DFT code's, by Hirshfeld's partition. In HSE06 the triplet at −1 is 0.08 eV lower than the closed shell, and takes its place. That is too near for HSE06 to settle the spin. No state with opposed spins and no net moment was sought.", "No charge more positive than +1 was calculated, though one was stable low in the gap for most such vacancies that we took further, so a level may be missing. Each charge's spin was chosen at a k-point that splits degenerate levels, and in PBEsol unless another came close there or a triplet was run as above, so a higher one may be the true one. At a charge of +1 it has in effect become Sb on In's site beside a vacancy of Sb. No barrier to that change was calculated, so a plain vacancy may persist, with other levels. Only the nearest neighbours are listed, so longer bonds may be left out.", "The study in r²SCAN has these doubts, which the hybrid hasn't tested. With the Fermi level at the valence-band top, Al on In's site and a distant vacancy of Al together cost 0.6 eV less, so there this vacancy may turn into such a pair.", "Separate calculations, on this crystal or similar ones, suggest that, at a charge of +1 or 0, the vacancy may have a lower structure than this search found. So the values that this is estimated to change most aren't given, and others may be off by some tenths of an eV. The other values and notes are for the structures that were found, which may persist behind a barrier that wasn't calculated."]}, "run_times": {"this_property": ["Our DFT code, r²SCAN single point, 2 runs (10 atoms): 10 s (25 k-points) and 25 s (120 k-points) on 4 vCPUs (Intel Xeon).", "Our DFT code, r²SCAN single point with band energies, 5 runs (10 atoms): from 6 s (25 k-points, bands at 7 k-points) to 62 s (25 k-points, bands at 63 k-points) on 4 vCPUs, summing to 1.8 min.", "Our DFT code, HSE06 single point with band energies (10 atoms, 64 k-points, bands at 3 k-points): 3.0 min on 16 vCPUs (AMD EPYC).", "Our DFT code, r²SCAN DFPT Γ-point phonons, permittivity and Born charges with their ground state (10 atoms, 80 k-points, 280-point k-mesh for the density and further k-points of its own for the field's response): 2.2 min on 16 vCPUs (AMD EPYC).", "pydefect, finite-size charge corrections, 39 runs: 2 to 4 s each on 4 vCPUs, summing to 1.7 min.", "Our DFT code, r²SCAN+rVV10 relaxation of a supercell's atoms, to compare its spins, 2 runs (49 atoms, 1 k-point): 32 s (2 steps) and 99 s (spin-polarised, 3 steps) on 4 vCPUs (Intel Xeon).", "Our DFT code, HSE06 single point of a supercell, to compare its spins, 2 runs (49 atoms, 1 k-point): 2.5 min and 5.5 min (spin-polarised) on 4 vCPUs (Intel Xeon).", "Its runs, timed or not, include those on the perfect crystal, and the semilocal search for the defect's structures."]}}